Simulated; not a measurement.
{"formula": "LuPd3", "space_group": "Pm-3m", "property": "relaxed structure and ground state", "method": {"name": "optB86b-vdW", "program": "VASP 6.6.1", "in_general": "The crystal is relaxed with density functional theory in VASP, a plane-wave PAW code, using optB86b-vdW, a nonlocal van der Waals functional, with spin. DFT starts from a learned potential's guess (PET-MAD or PET-OMat) where that lies near the starting structure, and from the starting structure too where the guess goes far. A few collinear magnetic orders are tried wherever a moment survives, and the relaxation keeps the starting symmetry unless such an order lowers it. All this is at 0 K, for perfectly ordered crystals, without zero-point energy, spin–orbit coupling or a Hubbard U. VASP gives the energies, forces and stresses, and our own optimiser moves the atoms and the cell, with the stress corrected for the finite cutoff."}, "structure": {"cell": {"a": 4.048}, "sites": [["Lu", "1a", 0, 0, 0], ["Pd", "3c", 0, 0.5, 0.5]], "relaxed_in": "optB86b-vdW", "starting_structure": "a measured one from the Crystallography Open Database", "before_relaxation": {"space_group": "Pm-3m", "cell": {"a": 4.029}, "sites": [["Lu", "1a", 0, 0, 0], ["Pd", "3c", 0, 0.5, 0.5]]}}, "values": {"volume_Å3_per_atom": 16.58, "density_g_per_cm3": 12.37, "formation_energy_eV_per_atom": -0.906, "band_gap_eV": 0.0, "magnetic_order": "none"}, "measured": ["Measured at an unlisted temperature: a = 4.029 Å (Erdmann and Keller, Journal of Solid State Chemistry 7, 40, 1973; COD 1523562). The relaxed volume is 1.4% larger."], "notes_on_the_results": {"notes": ["Relaxed LuPd₃: space group Pm-3m, 4 atoms in the primitive cell, 16.58 Å³ per atom, 12.37 g/cm³", "Neighbours: Lu has 12 Pd at 2.86 Å [cuboctahedron]. Pd has 4 Lu at 2.86 Å and 8 Pd at 2.86 Å [cuboctahedron].", "Formation energy: −0.906 eV per atom, from hcp Lu (space group P6_3/mmc) and fcc Pd (space group Fm-3m, ferromagnetic in optB86b-vdW, unlike the real metal).", "Magnetism: no moments. No lower state came from starting with parallel spins.", "Band gap (optB86b-vdW): none, so it is a metal. The density of states at the Fermi level, averaged over about 0.1 eV, is 0.60 per eV per atom."]}, "run_times": {"this_calculation": ["VASP, optB86b-vdW single point, 3 runs (4 atoms, light settings): from 21 s (5×5×5 k-mesh, spin-polarised) to 47 s (500 k-points, spin-polarised) on 16 vCPUs, summing to 93 s.", "The learned potential PET-OMat, finite-difference Hessian to precondition DFT's relaxation, 2 runs (4 atoms): 7 to 9 s each on 4 vCPUs (AMD EPYC).", "VASP, optB86b-vdW relaxation, 2 runs (4 atoms, 3 steps): 75 s (500 k-points) and 2.0 min (13×13×13 k-mesh) on 16 vCPUs (Intel Xeon).", "VASP, optB86b-vdW single point with band energies (4 atoms, 686 k-points, bands at 78 k-points): 41 s on 16 vCPUs (AMD EPYC).", "Together these used 89 vCPU-minutes."]}}